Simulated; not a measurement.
{"material": "amorphous SiO₂/largely crystalline HfO₂ with an oxide layer of 50% Hg and 50% Sn", "family": "dipole layers between amorphous silica and largely crystalline hafnia", "design": {"dopant": "Hg", "codopant": "Sn", "share": 50}, "added_cations_1e14_per_cm2": {"Hg": 3.63, "Sn": 3.63}, "method": "Learned potentials made this structure. NEP89 quenched the two films, and PET-MAD relaxed them, and then, with every mass set to 25 u, melted the middle of the stack at 5000 K, held it at 3200 K for 4.5 ps, cooled it to 1400 K in 9 ps and then to 100 K, and relaxed it. r²SCAN at 500 eV (PAW, Γ point, dipole correction) then relaxed it for up to 12 steps, towards 0.12 eV/Å. Atoms tagged 0 stayed where the potentials put them, and those tagged 2 moved as one body. The undoped stacks' and crystalline oxides' values were calculated beforehand in the DFT code, with the same PAW files. A threshold shift is the vacuum step of a blank, which is the same stack with a layer of HfO₂, less this stack's.", "check_against_measurements": "This method missed its check: for six elements, differences between mean shifts were 0.32 V off, where 0.25 was allowed and predicting no change gives 0.44. That supports a large change's direction, and not its size. The other quantities are unchecked. No measured shift was compared for Hg. No measured shift was compared for Sn.", "limits": "There is no silicon channel, gate metal or fixed charge, and the layer was put at the interface by hand. The potentials have no explicit long-range electrostatics. PET-MAD's energies favour large dipoles more than r²SCAN's do, so it probably exaggerates differences between layers. The slab's free faces can set its gap. The melt's height is fixed by an assumed volume for each oxide, which the added thickness mostly repeats.", "note": "This is one small glass. Its step scatters from glass to glass by 0.6 to 1.2 V, depending on the layer, so only the mean of many is a prediction. A state's shares are as the DFT code divides it among the atoms, and another division would give other shares.", "zero_of_the_shifts": "The blank only adds HfO₂ to HfO₂, which should shift nothing, yet its vacuum step lies 0.26 ± 0.05 V from that of the stack with no layer, for an unknown cause. So the zero of these shifts is unsure by about that much, and those from the blank were mostly more negative than the measured ones.", "threshold_shift_of_all_cells_V": {"mean": -0.387, "standard_error": 0.074, "cells": 104, "mean_from_the_stack_with_no_layer": -0.126}, "r2SCAN": {"vacuum_step_hafnia_less_silica_eV": -1.788, "slab_gap_eV": 2.25, "highest_filled_state_shares": {"O": 0.95, "Si": 0.0, "Hf": 0.03, "Sn": 0.0, "Hg": 0.01}, "lowest_empty_state_shares": {"O": 0.49, "Si": 0.02, "Hf": 0.04, "Sn": 0.01, "Hg": 0.45}, "threshold_shift_V": 0.498, "largest_force_left_eV_per_angstrom": 1.034, "dopants": {"Hg": {"effective_coordination_number": 3.6, "oxygen_bond_angstrom": 2.175, "share_of_its_oxygens_on_Si": 0.33, "share_of_its_oxygens_on_Hf": 0.73}, "Sn": {"effective_coordination_number": 5.29, "oxygen_bond_angstrom": 2.042, "share_of_its_oxygens_on_Si": 0.11, "share_of_its_oxygens_on_Hf": 0.89}}, "Si_O_Si_bridges": 44, "oxygens_on_one_Si": 8, "O_O_bonds": 0}, "structure_from_the_learned_potentials": {"cell_angstrom": [10.5, 10.5, 29.0], "elements": "O Si O Si O O O Si Si Si Si O O O O O O O Si O O O O O O O O Si Si O O O Si Si Si Si O O O O O Si O Si Si O O Si O O O Si Si Si O O Si O O O O O O O O O O Si Si O O Si O O O Hf Hf O O O O Hf Hf O O Hf O O O Hf Hf O Hf O O O O O O Hf Hf Hf O Hf Hf O O O O O O O O O Hf Hf Hf O O O O Hf Hf O O O Hf O O Hf O Hf Hf O Hf O O O O Hf O O O O Sn O O Sn Hg O Sn O O Hg Hg O O O O Hg O O O Sn", "tags": "00011100100010000111001100100010110000110000111000011111110011111011111012211122112222122111112111222211121111111112222122222211112121212212222211111111111111111111", "positions_angstrom": [[5.39, 8.342, 5.783], [2.246, 3.444, 5.867], [2.34, 6.485, 7.851], [2.259, 8.589, 13.245], [9.105, 5.37, 10.567], [9.033, 8.425, 12.901], [1.194, 2.421, 5.15], [0.856, 8.887, 6.366], [7.888, 4.456, 10.048], [4.861, 2.137, 6.482], [2.404, 6.354, 6.222], [0.125, 1.775, 7.475], [9.707, 9.303, 10.432], [1.341, 10.381, 5.928], [5.27, 7.155, 8.099], [6.27, 3.005, 6.494], [5.158, 4.375, 8.342], [3.584, 2.931, 10.315], [2.709, 1.551, 10.631], [7.098, 6.76, 13.051], [3.773, 2.955, 5.575], [7.704, 4.504, 8.378], [10.45, 0.222, 12.564], [4.684, 6.097, 12.401], [3.962, 6.274, 5.854], [1.108, 8.76, 7.963], [2.611, 8.1, 9.926], [6.443, 4.4, 7.347], [5.823, 9.786, 6.397], [7.312, 9.922, 5.808], [7.649, 0.347, 10.334], [1.628, 7.661, 5.627], [6.203, 5.545, 12.43], [7.251, 1.8, 10.935], [0.986, 2.712, 8.455], [5.941, 8.342, 8.955], [6.418, 5.698, 6.354], [5.719, 9.681, 8.026], [3.477, 0.142, 10.338], [2.228, 1.528, 12.156], [4.353, 1.982, 8.033], [0.433, 1.247, 5.971], [5.031, 0.62, 5.924], [8.786, 10.09, 6.361], [1.28, 0.853, 13.31], [5.143, 8.564, 10.317], [8.1, 8.102, 15.305], [1.553, 7.498, 8.865], [9.752, 8.802, 6.098], [9.444, 0.815, 5.509], [1.853, 4.984, 5.532], [3.664, 9.064, 10.702], [0.148, 5.141, 10.178], [8.372, 7.306, 13.896], [0.996, 8.344, 12.229], [6.243, 3.553, 16.257], [10.126, 9.21, 12.02], [6.002, 2.325, 10.016], [0.121, 3.906, 9.102], [8.699, 10.322, 7.976], [7.532, 8.351, 9.284], [6.624, 5.072, 10.893], [6.312, 4.305, 13.437], [0.443, 6.61, 9.544], [1.486, 1.694, 9.597], [2.088, 3.343, 7.466], [1.138, 4.765, 11.379], [8.434, 9.722, 9.49], [4.794, 2.986, 9.215], [8.321, 2.955, 10.51], [7.035, 1.745, 12.512], [5.295, 6.881, 6.497], [0.5, 4.114, 16.378], [7.613, 0.565, 23.846], [7.285, 9.315, 22.033], [1.892, 4.28, 18.17], [9.465, 9.088, 16.475], [0.4, 9.354, 18.155], [10.054, 0.57, 23.795], [4.756, 9.321, 21.837], [5.694, 5.654, 18.032], [7.017, 3.991, 18.093], [0.923, 4.065, 22.322], [2.362, 4.064, 23.848], [4.804, 7.569, 23.795], [8.759, 5.815, 23.422], [3.209, 3.943, 16.211], [7.613, 4.065, 23.85], [2.036, 2.315, 22.034], [9.72, 2.289, 19.628], [4.329, 2.423, 19.803], [3.383, 4.356, 19.678], [4.4, 2.361, 16.442], [5.887, 0.625, 20.288], [2.363, 0.564, 23.848], [9.97, 0.236, 15.709], [5.64, 9.647, 18.165], [0.672, 0.635, 20.145], [7.285, 2.316, 22.035], [3.508, 5.814, 23.423], [3.508, 9.313, 23.422], [6.173, 4.066, 22.323], [0.648, 7.677, 20.211], [9.509, 5.791, 19.773], [9.612, 9.262, 19.76], [2.035, 9.315, 22.033], [0.67, 3.871, 19.999], [5.817, 7.594, 20.263], [2.501, 7.447, 14.327], [8.54, 4.044, 19.8], [2.859, 2.437, 18.322], [5.888, 4.026, 20.102], [8.58, 0.55, 20.064], [5.331, 1.518, 14.945], [7.047, 0.543, 18.664], [0.922, 0.565, 22.322], [8.759, 2.315, 23.423], [10.054, 4.07, 23.792], [10.008, 2.322, 21.838], [8.626, 7.525, 19.778], [7.614, 7.565, 23.847], [0.923, 7.565, 22.32], [8.758, 9.315, 23.422], [2.363, 7.563, 23.846], [10.007, 9.324, 21.836], [10.007, 5.824, 21.836], [4.474, 9.209, 19.695], [3.391, 0.546, 19.882], [2.728, 6.066, 17.592], [1.954, 0.518, 18.415], [2.035, 5.813, 22.033], [6.864, 2.68, 14.341], [6.173, 7.565, 22.322], [8.668, 2.806, 15.085], [6.172, 0.564, 22.321], [1.093, 2.03, 14.37], [7.286, 5.814, 22.036], [10.054, 7.57, 23.792], [8.41, 5.376, 17.546], [3.508, 2.314, 23.424], [4.758, 2.321, 21.839], [4.803, 4.069, 23.795], [4.804, 0.566, 23.794], [4.757, 5.824, 21.838], [1.696, 7.565, 18.445], [0.389, 5.845, 18.352], [3.126, 0.731, 16.575], [10.325, 2.192, 15.881], [5.447, 7.298, 16.651], [8.319, 9.562, 18.014], [9.851, 5.732, 16.241], [3.542, 8.807, 12.28], [2.023, 10.038, 13.969], [4.199, 9.483, 15.965], [2.962, 5.376, 11.802], [3.35, 7.39, 19.807], [5.513, 2.123, 18.195], [8.151, 2.207, 18.121], [0.255, 7.5, 16.428], [2.969, 5.667, 15.164], [9.294, 6.028, 14.349], [2.898, 9.18, 18.222], [0.357, 1.923, 17.863], [4.706, 5.9, 19.762]]}, "structure_after_r2SCAN": {"cell_angstrom": [10.5, 10.5, 29.0], "elements": "O Si O Si O O O Si Si Si Si O O O O O O O Si O O O O O O O O Si Si O O O Si Si Si Si O O O O O Si O Si Si O O Si O O O Si Si Si O O Si O O O O O O O O O O Si Si O O Si O O O Hf Hf O O O O Hf Hf O O Hf O O O Hf Hf O Hf O O O O O O Hf Hf Hf O Hf Hf O O O O O O O O O Hf Hf Hf O O O O Hf Hf O O O Hf O O Hf O Hf Hf O Hf O O O O Hf O O O O Sn O O Sn Hg O Sn O O Hg Hg O O O O Hg O O O Sn", "tags": "00011100100010000111001100100010110000110000111000011111110011111011111012211122112222122111112111222211121111111112222122222211112121212212222211111111111111111111", "positions_angstrom": [[5.39, 8.342, 5.783], [2.246, 3.444, 5.867], [2.34, 6.485, 7.851], [2.189, 8.759, 13.186], [9.035, 5.412, 10.517], [8.905, 8.483, 12.803], [1.194, 2.421, 5.15], [0.856, 8.887, 6.366], [7.863, 4.44, 10.014], [4.861, 2.137, 6.482], [2.404, 6.354, 6.222], [0.125, 1.775, 7.475], [9.725, 9.211, 10.348], [1.341, 10.381, 5.928], [5.27, 7.155, 8.099], [6.27, 3.005, 6.494], [5.158, 4.375, 8.342], [3.641, 2.957, 10.335], [2.74, 1.591, 10.603], [6.792, 6.92, 12.604], [3.773, 2.955, 5.575], [7.704, 4.504, 8.378], [10.355, 0.228, 12.374], [4.445, 6.24, 11.821], [3.962, 6.274, 5.854], [1.108, 8.76, 7.963], [2.597, 8.166, 9.907], [6.443, 4.4, 7.347], [5.823, 9.786, 6.397], [7.312, 9.922, 5.808], [7.704, 0.319, 10.363], [1.628, 7.661, 5.627], [5.902, 5.654, 12.1], [7.243, 1.79, 10.862], [0.986, 2.712, 8.455], [5.941, 8.342, 8.955], [6.418, 5.698, 6.354], [5.719, 9.681, 8.026], [3.518, 0.202, 10.32], [2.147, 1.615, 12.098], [4.353, 1.982, 8.033], [0.433, 1.247, 5.971], [5.031, 0.62, 5.924], [8.786, 10.09, 6.361], [1.092, 0.982, 13.133], [5.155, 8.618, 10.318], [7.56, 8.099, 14.979], [1.553, 7.498, 8.865], [9.752, 8.802, 6.098], [9.444, 0.815, 5.509], [1.853, 4.984, 5.532], [3.667, 9.118, 10.65], [0.079, 5.114, 10.198], [8.005, 7.355, 13.572], [0.905, 8.322, 12.312], [5.601, 3.684, 15.916], [10.055, 9.189, 11.934], [6.058, 2.29, 9.878], [0.121, 3.906, 9.102], [8.699, 10.322, 7.976], [7.528, 8.335, 9.277], [6.529, 5.012, 10.74], [5.814, 4.493, 13.198], [0.53, 6.57, 9.639], [1.519, 1.705, 9.578], [2.088, 3.343, 7.466], [0.913, 4.675, 11.5], [8.44, 9.697, 9.463], [4.81, 2.99, 9.189], [8.324, 2.961, 10.523], [6.837, 1.816, 12.399], [5.295, 6.881, 6.497], [-0.029, 4.173, 16.049], [6.91, 0.617, 23.373], [6.581, 9.367, 21.56], [1.271, 4.383, 17.8], [8.963, 9.194, 15.968], [-0.263, 9.442, 17.703], [9.35, 0.622, 23.322], [4.053, 9.373, 21.363], [5.11, 5.797, 17.715], [6.336, 4.076, 17.766], [0.219, 4.116, 21.848], [1.659, 4.115, 23.375], [4.1, 7.621, 23.322], [8.055, 5.867, 22.948], [2.689, 4.106, 15.903], [6.909, 4.116, 23.377], [1.332, 2.366, 21.561], [9.038, 2.348, 19.182], [3.634, 2.515, 19.365], [2.719, 4.43, 19.333], [3.792, 2.438, 15.988], [5.219, 0.531, 19.77], [1.66, 0.616, 23.374], [9.424, 0.348, 15.212], [4.98, 9.641, 17.533], [-0.044, 0.666, 19.696], [6.582, 2.368, 21.561], [2.804, 5.866, 22.95], [2.805, 9.365, 22.948], [5.469, 4.118, 21.85], [-0.108, 7.725, 19.738], [8.88, 5.866, 19.307], [8.955, 9.349, 19.306], [1.332, 9.367, 21.56], [-0.034, 3.965, 19.523], [5.122, 7.708, 19.737], [2.696, 7.887, 14.48], [7.875, 4.144, 19.354], [2.106, 2.539, 17.976], [5.206, 3.99, 19.632], [7.886, 0.584, 19.552], [4.83, 1.598, 14.572], [6.381, 0.622, 18.163], [0.218, 0.617, 21.849], [8.055, 2.367, 22.95], [9.35, 4.122, 23.319], [9.304, 2.374, 21.364], [7.918, 7.598, 19.159], [6.91, 7.616, 23.374], [0.219, 7.617, 21.846], [8.055, 9.366, 22.949], [1.659, 7.615, 23.373], [9.303, 9.376, 21.363], [9.303, 5.876, 21.363], [3.777, 9.327, 19.276], [2.704, 0.611, 19.452], [2.238, 6.184, 17.412], [1.285, 0.614, 17.988], [1.332, 5.865, 21.56], [6.358, 2.845, 14.078], [5.469, 7.617, 21.849], [8.155, 3.076, 14.84], [5.468, 0.616, 21.848], [0.781, 2.147, 14.15], [6.582, 5.866, 21.562], [9.35, 7.622, 23.319], [7.788, 5.525, 17.141], [2.804, 2.366, 22.95], [4.054, 2.372, 21.366], [4.099, 4.121, 23.321], [4.1, 0.618, 23.321], [4.053, 5.875, 21.365], [1.043, 7.67, 18.04], [-0.221, 5.953, 17.884], [2.507, 0.877, 16.255], [9.796, 2.294, 15.448], [6.23, 7.658, 17.365], [7.644, 9.607, 17.441], [9.325, 5.784, 15.879], [3.46, 8.935, 12.23], [1.848, 10.203, 13.846], [3.548, 9.531, 15.656], [2.719, 5.422, 11.656], [2.585, 7.59, 19.546], [4.821, 2.122, 17.752], [7.463, 2.292, 17.714], [-0.237, 7.581, 15.959], [2.775, 5.903, 15.05], [8.81, 6.006, 13.998], [2.253, 9.249, 17.746], [-0.362, 1.908, 17.437], [3.894, 6.052, 19.284]]}, "run_times": ["melt and quench of 2 cells with the learned potential PET-MAD, 64 runs (164 atoms): 2,399 to 5,592 s each on 4 vCPUs (AMD EPYC, Intel Xeon).", "r²SCAN relaxation, 123 runs (164 atoms): 128 to 1,615 s each on 16 vCPUs (AMD EPYC, Intel Xeon).", "HSE06 single point, 4 runs (164 atoms): 412 to 1,012 s each on 16 vCPUs (AMD EPYC, Intel Xeon)."]}